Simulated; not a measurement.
{"formula": "Sr2Ag2Sn3", "space_group": "Cmcm", "property": "relaxed structure and formation energy", "method": {"name": "r²SCAN", "program": "dft", "known_error": "On alloys and other crystals with few anions or none in our tests, it missed measured formation enthalpies by 0.05 eV per atom and volumes by 1.5% on average. Its competing phases and elements may have used any of our builds. Put on one zero, their energies agreed within 0.13 meV per atom in nine of ten, but about one magnetic run in fifty ended in another state."}, "notes": ["A learned potential took the relaxation's first steps, and DFT finished it. No distortion of lower symmetry was looked for, except any that an order of spins or orbitals brings, so the crystal may be unstable against one.", "The values with spin–orbit coupling rest on a further run, with no atom moved. All the others leave it out.", "The hull is built from a list of measured and predicted phases of these elements, in the same method. Most of those were relaxed by a learned potential and then loosely by DFT, which in a few left the potential's cell as it was.", "In our tests the cohesive energies of 22 transition metals missed by 0.4 eV per atom on average, and a compound carries its elements' errors in proportion.", "The states at the Fermi level are averaged over about 0.1 eV.", "A label such as Sr1 counts that element's sites, in the structure's order.", "The formation energy is relative to fcc Sr (ferromagnetic in r²SCAN, unlike the real metal; the moments lower that metal by about 8 meV per Sr atom), fcc Ag and grey Sn.", "Our list of phases has no other structure of this formula, so none was compared.", "r²SCAN puts grey tin, the reference for Sn, about 0.1 eV per atom too far below white tin, the metal (against the real difference in Mehl et al., arXiv:2010.07168). So a metal's formation energy can be about 0.1 eV too high for each Sn atom, as our fit to measured intermetallics also finds, with a wide scatter. That changes its energy above the hull only where elemental Sn is a competing phase."], "structure": {"cell": {"a": 4.856, "b": 20.894, "c": 7.629}, "sites": [["Sr", "4c", 0, 0.0558, 0.25], ["Sr", "4c", 0, 0.8388, 0.25], ["Ag", "8f", 0, 0.3094, 0.5608], ["Sn", "4c", 0, 0.2244, 0.25], ["Sn", "8f", 0, 0.4366, 0.0655]], "relaxed_in": "r²SCAN", "before_relaxation": {"source": "a calculated one from the Alexandria database", "space_group": "Cmcm", "cell": {"a": 4.869, "b": 21.015, "c": 7.698}, "sites": [["Sr", "4c", 0, 0.0548, 0.25], ["Sr", "4c", 0, 0.839, 0.25], ["Ag", "8f", 0, 0.3084, 0.5588], ["Sn", "4c", 0, 0.2231, 0.25], ["Sn", "8f", 0, 0.4362, 0.0648]]}}, "values": {"formation_energy_eV_per_atom": -0.504, "energy_above_hull_meV_per_atom": 9, "cohesive_energy_eV_per_atom": 3.23, "band_gap_eV": 0.0, "states_at_fermi_level_per_eV_per_atom": 0.36, "unenhanced_sommerfeld_coefficient_mJ_per_K2_per_mol_of_atoms": 0.86, "density_g_per_cm3": 6.41, "volume_Å3_per_atom": 27.64, "magnetic_order": "none", "formation_energy_with_spin_orbit_eV_per_atom": -0.505, "band_gap_with_spin_orbit_eV": 0.0, "states_at_fermi_level_with_spin_orbit_per_eV_per_atom": 0.36, "dimensions_of_bonding": 3, "is_polar": false, "nearest_neighbours_Å": {"Sn–Sn": 2.82, "Ag–Sn": 2.83, "Sr–Sn": 3.41}, "neighbours": {"Sr1": "9 Sn (4 at 3.42, 1 at 3.52 and 4 at 3.75 Å)", "Sr2": "6 Sn (2 at 3.41 and 4 at 3.47 Å) and 6 Ag (2 at 3.42 and 4 at 3.45 Å) [2 more Sn at 4.04 Å]", "Ag": "4 Sn (1 at 2.83, 2 at 2.91 and 1 at 2.96 Å), 1 Ag at 2.89 Å and 3 Sr (1 at 3.42 and 2 at 3.45 Å)", "Sn1": "6 Ag (4 at 2.91 and 2 at 2.96 Å) and 3 Sr (2 at 3.41 and 1 at 3.52 Å) [2 more Sr at 4.04 Å]", "Sn2": "2 Sn at 2.82 and 2.83 Å, 1 Ag at 2.83 Å and 6 Sr (2 at 3.42, 2 at 3.47 and 2 at 3.75 Å)"}, "lowest_mixture_of_other_formulas": [{"formula": "SrAgSn", "space_group": "Imm2", "share_of_atoms": 0.429, "formation_energy_eV_per_atom": -0.578, "structure_is_by_analogy": true}, {"formula": "SrAg2Sn2", "space_group": "I4/mmm", "share_of_atoms": 0.357, "formation_energy_eV_per_atom": -0.381, "structure_is_from": "the Materials Project"}, {"formula": "SrSn2", "space_group": "P6_3mc", "share_of_atoms": 0.214, "formation_energy_eV_per_atom": -0.604, "structure_is_by_analogy": true}], "energy_above_that_mixture_meV_per_atom": 9}, "notes_on_the_results": {"notes": ["The relaxed crystal is itself among the listed phases, one from Alexandria.", "No moments survive from a start with parallel spins."]}, "run_times": {"relaxation_and_ground_state": ["The learned potential PET-MAD, first guess at the structure, which DFT may not use (14 atoms): 9 s on 4 vCPUs (Intel Xeon).", "r²SCAN single point, 2 runs (14 atoms): 21 s (135 k-points, light settings) and 30 s (36 k-points, spin-polarised) on 4 vCPUs (AMD EPYC).", "r²SCAN single point, 2 runs (14 atoms): 12 s (135 k-points, spin-polarised, light settings) and 14 s (240 k-points) on 16 vCPUs (AMD EPYC).", "r²SCAN relaxation (14 atoms, 135 k-points, 5 steps): 13 s on 16 vCPUs (AMD EPYC).", "r²SCAN single point with band energies (14 atoms, 135 k-points, bands at 123 k-points): 25 s on 16 vCPUs (AMD EPYC).", "r²SCAN single point with density of states (14 atoms, 48 k-points, 384-point k-mesh for the density of states): 18 s on 16 vCPUs (AMD EPYC).", "r²SCAN+SOC single point with density of states (14 atoms, 48 k-points, 384-point k-mesh for the density of states): 57 s on 16 vCPUs (AMD EPYC).", "Together these used 41 vCPU-minutes."]}}